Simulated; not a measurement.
{"material": "amorphous Ge₀.₆Al₀.₄O₁.₁N₀.₄₇ on Si", "family": "amorphous insulators on silicon, germanium and other cubic channels", "design": {"channel": "Si", "host": "Ge", "guest": "Al", "share": 0.4, "nitrogen": 0.3}, "what": "one periodic stack of amorphous Ge₀.₆Al₀.₄O₁.₁N₀.₄₇ and Si(001), with two interfaces", "formula": "Al22Ge33N30O70Si88", "method": "A stack is periodic, with two abrupt interfaces on Si(001), and has no native oxide, interlayer, hydrogen or fixed charge. The insulator has just enough extra anions to take the electrons of the faces' cut bonds. The insulator was melted and quenched between the faces by the learned potential PET-MAD, with every mass set to 25 u, under restraints that keep the channel whole, its back bonds free of anions, the anions apart and the film unpolarised. Then r²SCAN relaxed it for up to about eight steps at one k-point, with the channel's inner planes held, and lined up the two sides by the potentials at their atoms. The insulator's edges are medians over 6 cells of the glass alone, which PET-MAD quenched and r²SCAN relaxed. They are from PBE0 with 1/ε∞ of exact exchange, in one snapshot of PET-MAD's zero-point and 300 K vibrations. The channel's edges are HSE06's at r²SCAN's lattice, with the valence edge raised as spin–orbit coupling raises r²SCAN's. The code is our DFT code, but for the channel's lattice and spin–orbit shift and the glass's ε∞, which are VASP's.", "check_against_measurements": {"summary": "This method failed its check, against internal photoemission from one group on 12 channels and photoemission from seven groups on silicon. Between channels, a change in the insulator's conduction edge over the channel's valence edge was 0.68 eV off (root mean square), where 0.5 was allowed and predicting no change gives 0.70. A change of insulator was 0.69 eV off for electrons, against 0.64, and 0.87 for holes, against 0.92. Without silica, both were about twice as far off as predicting no change. Against internal photoemission, the conduction edges of insulators other than silica lay 0.5 eV too low on silicon, on average, and 0.5 eV too high on germanium. Barriers for holes were 0.7 eV too high on average, and Al₂O₃'s and HfO₂'s on silicon 0.9 to 2.3 eV too high. Nine of the alloy channels weren't compared, SiGe among them. The channel's gap, which the barrier for electrons subtracts, is unchecked, as are the density, the permittivity and the bonds.", "properties": {}}, "caveats": ["The potential feels no long-range field, and it sets where the ions near the interface end up, and so the interface's dipole. Melting eight pairs again in r²SCAN moved their mean barriers by up to 0.7 eV, and the standard errors leave that out.", "A stack has a gap if r²SCAN gives it over 0.3 eV at its one k-point. The others are averaged in, and the mean is unsound if they are the majority.", "By our own rule, a cell is partly crystallised if its cations' strongest Bragg peak is over half a perfect crystal's. Glassy ones have 0.15 to 0.4 of it, and some lie between.", "The hybrid's gaps of these glasses can miss those of real films by about 2 eV either way. Silica's is 9.9 eV against a measured 8.9 (Afanas'ev and Stesmans, 2000)."], "this_stack": {"electron_barrier_ev": 0.128, "hole_barrier_ev": 3.877, "r2scan_gap_at_one_k_point_ev": 0.782}, "mean_of_all_stacks": {"electron_barrier_ev": null, "hole_barrier_ev": null, "percent_with_a_gap": 40.0}, "partly_crystallised": false, "strongest_bragg_peak_of_the_cations": 0.188, "mean_atom_of_the_channel_faces": {"bonds_to_insulator_anions": 2.0, "bonds_to_insulator_cations": 0.25, "bonds_along_the_face": 0.0, "share_with_under_four_bonds": 0.062}, "largest_force_left_ev_angstrom": 0.167, "quench_ps": 13.8, "structure_from_learned_potential": {"lattice_angstrom": [[10.88, 0.0, 0.0], [0.0, 10.88, 0.0], [0.0, 0.0, 32.884]], "sites_fractional": [["Si", 0.072, 0.9955, 0.418], ["Si", 0.2405, 0.2373, 0.4076], ["Si", 0.9686, 0.4761, 0.4039], ["Si", 0.2462, 0.7527, 0.4148], ["Si", 0.4462, 0.9699, 0.42], ["Si", 0.7632, 0.2727, 0.4173], ["Si", 0.526, 0.5184, 0.4186], ["Si", 0.746, 0.7121, 0.4155], ["Si", 0.123, 0.3721, 0.3688], ["Si", 0.38, 0.1185, 0.3702], ["Si", 0.1334, 0.8648, 0.367], ["Si", 0.3759, 0.6211, 0.3767], ["Si", 0.6206, 0.3722, 0.3746], ["Si", 0.8584, 0.1043, 0.3865], ["Si", 0.6189, 0.8688, 0.3825], ["Si", 0.8627, 0.6182, 0.3645], ["Si", 0.9907, 0.2357, 0.334], ["Si", 0.2519, 1.0, 0.3285], ["Si", 0.9959, 0.7478, 0.3291], ["Si", 0.2526, 0.502, 0.3317], ["Si", 0.5013, 0.2489, 0.3311], ["Si", 0.742, 0.9932, 0.3366], ["Si", 0.4997, 0.7495, 0.3345], ["Si", 0.7385, 0.4895, 0.3282], ["Si", 0.125, 0.125, 0.2895], ["Si", 0.375, 0.375, 0.2895], ["Si", 0.125, 0.625, 0.2895], ["Si", 0.375, 0.875, 0.2895], ["Si", 0.625, 0.125, 0.2895], ["Si", 0.875, 0.375, 0.2895], ["Si", 0.625, 0.625, 0.2895], ["Si", 0.875, 0.875, 0.2895], ["Si", 0.0, 0.0, 0.2481], ["Si", 0.25, 0.25, 0.2481], ["Si", 0.0, 0.5, 0.2481], ["Si", 0.25, 0.75, 0.2481], ["Si", 0.5, 0.0, 0.2481], ["Si", 0.75, 0.25, 0.2481], ["Si", 0.5, 0.5, 0.2481], ["Si", 0.75, 0.75, 0.2481], ["Si", 0.125, 0.375, 0.2068], ["Si", 0.375, 0.125, 0.2068], ["Si", 0.125, 0.875, 0.2068], ["Si", 0.375, 0.625, 0.2068], ["Si", 0.625, 0.375, 0.2068], ["Si", 0.875, 0.125, 0.2068], ["Si", 0.625, 0.875, 0.2068], ["Si", 0.875, 0.625, 0.2068], ["Si", 0.0, 0.25, 0.1654], ["Si", 0.25, 0.0, 0.1654], ["Si", 0.0, 0.75, 0.1654], ["Si", 0.25, 0.5, 0.1654], ["Si", 0.5, 0.25, 0.1654], ["Si", 0.75, 0.0, 0.1654], ["Si", 0.5, 0.75, 0.1654], ["Si", 0.75, 0.5, 0.1654], ["Si", 0.125, 0.125, 0.1241], ["Si", 0.375, 0.375, 0.1241], ["Si", 0.125, 0.625, 0.1241], ["Si", 0.375, 0.875, 0.1241], ["Si", 0.625, 0.125, 0.1241], ["Si", 0.875, 0.375, 0.1241], ["Si", 0.625, 0.625, 0.1241], ["Si", 0.875, 0.875, 0.1241], ["Si", 0.0049, 0.0012, 0.0815], ["Si", 0.2456, 0.2485, 0.0849], ["Si", 0.9917, 0.5124, 0.0812], ["Si", 0.2496, 0.7489, 0.0819], ["Si", 0.5051, 0.997, 0.0815], ["Si", 0.7581, 0.2426, 0.083], ["Si", 0.5032, 0.5042, 0.0832], ["Si", 0.7421, 0.7589, 0.0781], ["Si", 0.1312, 0.386, 0.0464], ["Si", 0.3642, 0.1155, 0.0458], ["Si", 0.1296, 0.8779, 0.0398], ["Si", 0.3881, 0.6383, 0.0406], ["Si", 0.63, 0.3702, 0.0459], ["Si", 0.894, 0.1337, 0.038], ["Si", 0.6319, 0.898, 0.031], ["Si", 0.8681, 0.6396, 0.0347], ["Si", 0.0015, 0.2909, 0.9997], ["Si", 0.2707, 0.9821, 0.9962], ["Si", 0.9823, 0.7962, 0.9946], ["Si", 0.2843, 0.479, 0.0078], ["Si", 0.4781, 0.2573, 0.0111], ["Si", 0.7963, 0.0253, 0.9854], ["Si", 0.4796, 0.7835, 0.9924], ["Si", 0.7627, 0.4711, 0.0003], ["Ge", 0.7204, 0.2937, 0.9305], ["Al", 0.2893, 0.4344, 0.806], ["O", 0.0953, 0.3964, 0.5632], ["N", 0.9749, 0.377, 0.7378], ["N", 0.8446, 0.3476, 0.8949], ["O", 0.7266, 0.7857, 0.8315], ["O", 0.9059, 0.5848, 0.5806], ["Ge", 0.0453, 0.3754, 0.7885], ["Al", 0.7366, 0.3001, 0.5788], ["N", 0.0051, 0.6077, 0.5113], ["Ge", 0.9642, 0.9889, 0.4896], ["Ge", 0.4384, 0.1417, 0.7398], ["O", 0.5894, 0.86, 0.6711], ["O", 0.4014, 0.8566, 0.8377], ["Al", 0.2859, 0.9827, 0.477], ["O", 0.3058, 0.2128, 0.7158], ["Ge", 0.8678, 0.8619, 0.8265], ["Al", 0.9651, 0.4695, 0.5454], ["N", 0.0793, 0.5271, 0.8961], ["O", 0.7798, 0.9858, 0.667], ["O", 0.7453, 0.7172, 0.5331], ["O", 0.5072, 0.6799, 0.5545], ["Al", 0.4839, 0.1274, 0.928], ["N", 0.3013, 0.7551, 0.7548], ["Ge", 0.1139, 0.1133, 0.6197], ["O", 0.4348, 0.4763, 0.9273], ["Al", 0.1772, 0.652, 0.5036], ["Al", 0.9024, 0.7194, 0.5417], ["O", 0.1691, 0.7048, 0.6573], ["Ge", 0.8285, 0.1238, 0.6435], ["N", 0.8727, 0.5694, 0.8398], ["O", 0.0067, 0.1271, 0.7455], ["O", 0.125, 0.5003, 0.8116], ["Ge", 0.5518, 0.193, 0.6546], ["Al", 0.6605, 0.9668, 0.7053], ["N", 0.955, 0.8847, 0.5332], ["Ge", 0.9915, 0.627, 0.4544], ["N", 0.3664, 0.8143, 0.6117], ["O", 0.6997, 0.1733, 0.5455], ["O", 0.5776, 0.2537, 0.9031], ["O", 0.8466, 0.3542, 0.5397], ["Al", 0.4483, 0.0105, 0.8417], ["O", 0.8567, 0.7308, 0.4497], ["O", 0.4684, 0.9949, 0.8971], ["O", 0.29, 0.7093, 0.9114], ["O", 0.2139, 0.941, 0.8919], ["Al", 0.0477, 0.9651, 0.7624], ["O", 0.6956, 0.6865, 0.6196], ["Ge", 0.4162, 0.3447, 0.8977], ["O", 0.7239, 0.2408, 0.4631], ["O", 0.3399, 0.1203, 0.8289], ["N", 0.6849, 0.1845, 0.62], ["O", 0.5436, 0.6956, 0.957], ["O", 0.2078, 0.5278, 0.9692], ["N", 0.9203, 0.0133, 0.4268], ["Ge", 0.1238, 0.877, 0.8539], ["Al", 0.1568, 0.1423, 0.7153], ["O", 0.8033, 0.7583, 0.6939], ["N", 0.6829, 0.452, 0.9545], ["O", 0.9411, 0.8335, 0.7778], ["Ge", 0.3573, 0.6931, 0.5747], ["Ge", 0.9975, 0.3935, 0.9138], ["N", 0.602, 0.5867, 0.8748], ["O", 0.9247, 0.317, 0.8174], ["N", 0.2995, 0.5485, 0.5981], ["Al", 0.7593, 0.8257, 0.6467], ["N", 0.3335, 0.8663, 0.4364], ["N", 0.3194, 0.9332, 0.6774], ["N", 0.3424, 0.219, 0.9218], ["O", 0.8736, 0.3746, 0.4226], ["O", 0.1841, 0.0644, 0.965], ["O", 0.5662, 0.1061, 0.7016], ["O", 0.0029, 0.6258, 0.7287], ["Ge", 0.6091, 0.2695, 0.792], ["O", 0.5859, 0.1109, 0.8146], ["O", 0.1495, 0.1242, 0.42], ["Ge", 0.9974, 0.4959, 0.6967], ["Al", 0.0442, 0.6127, 0.8469], ["Ge", 0.9689, 0.941, 0.5861], ["O", 0.2387, 0.1862, 0.5955], ["Ge", 0.5188, 0.5056, 0.8342], ["N", 0.6593, 0.4025, 0.8191], ["O", 0.7844, 0.7108, 0.9137], ["N", 0.973, 0.8083, 0.8668], ["O", 0.119, 0.1915, 0.878], ["Al", 0.3315, 0.7384, 0.8108], ["O", 0.8669, 0.5078, 0.6645], ["O", 0.9395, 0.1371, 0.5049], ["O", 0.8785, 0.8271, 0.6087], ["O", 0.7558, 0.2003, 0.7674], ["O", 0.8349, 0.2267, 0.6849], ["O", 0.6388, 0.9087, 0.5865], ["O", 0.535, 0.1679, 0.9762], ["Ge", 0.3121, 0.8984, 0.7311], ["Ge", 0.3259, 0.1544, 0.55], ["N", 0.4069, 0.5838, 0.8003], ["O", 0.0996, 0.1704, 0.6683], ["O", 0.1733, 0.2733, 0.7986], ["Ge", 0.5731, 0.5594, 0.9295], ["O", 0.1749, 0.7264, 0.8341], ["O", 0.1303, 0.4619, 0.6702], ["O", 0.2616, 0.5109, 0.5089], ["Al", 0.7234, 0.0503, 0.7918], ["O", 0.4346, 0.9885, 0.7551], ["Al", 0.2463, 0.5629, 0.653], ["O", 0.3802, 0.3665, 0.9978], ["O", 0.1116, 0.9484, 0.4655], ["N", 0.1001, 0.9953, 0.8162], ["Ge", 0.2205, 0.8454, 0.6402], ["O", 0.7659, 0.1426, 0.9514], ["O", 0.029, 0.8927, 0.7126], ["O", 0.2792, 0.3059, 0.4498], ["N", 0.0429, 0.7343, 0.9512], ["O", 0.4293, 0.0544, 0.4609], ["N", 0.8855, 0.9046, 0.9679], ["N", 0.0642, 0.2854, 0.9503], ["N", 0.4011, 0.388, 0.8462], ["O", 0.8835, 0.3826, 0.9877], ["N", 0.12, 0.9464, 0.6119], ["O", 0.3677, 0.5375, 0.6919], ["Al", 0.3447, 0.8658, 0.912], ["Ge", 0.1625, 0.6343, 0.9326], ["Ge", 0.3547, 0.3886, 0.4869], ["Ge", 0.6403, 0.7541, 0.5693], ["O", 0.2566, 0.7451, 0.5367], ["O", 0.7016, 0.4367, 0.6028], ["Ge", 0.7501, 0.6603, 0.8649], ["Ge", 0.9343, 0.7704, 0.7229], ["O", 0.7101, 0.9493, 0.7531], ["O", 0.8331, 0.0164, 0.8271], ["O", 0.4871, 0.0645, 0.6264], ["Ge", 0.1834, 0.1829, 0.9281], ["Al", 0.9146, 0.8009, 0.9214], ["Ge", 0.8875, 0.2339, 0.7344], ["Al", 0.3805, 0.3711, 0.7117], ["Ge", 0.2497, 0.4339, 0.5618], ["O", 0.6384, 0.6133, 0.4307], ["O", 0.235, 0.0655, 0.5186], ["Ge", 0.7961, 0.5524, 0.6193], ["O", 0.4658, 0.0821, 0.5499], ["O", 0.1994, 0.0123, 0.7438], ["N", 0.3532, 0.3186, 0.5373], ["Ge", 0.4557, 0.9106, 0.6449], ["N", 0.4888, 0.2904, 0.7565], ["O", 0.283, 0.4419, 0.7517], ["O", 0.4694, 0.3203, 0.6673], ["Al", 0.8055, 0.2216, 0.5075], ["Ge", 0.1817, 0.1333, 0.8317], ["N", 0.9432, 0.1088, 0.6029], ["Al", 0.3451, 0.5973, 0.7433], ["O", 0.477, 0.46, 0.4621], ["Ge", 0.8162, 0.4134, 0.8425], ["Al", 0.6001, 0.0701, 0.5772], ["N", 0.1505, 0.6897, 0.4503], ["N", 0.3733, 0.8866, 0.97]]}, "structure_after_r2scan": {"lattice_angstrom": [[10.88, 0.0, 0.0], [0.0, 10.88, 0.0], [0.0, 0.0, 32.884]], "sites_fractional": [["Si", 0.0745, 0.9955, 0.4177], ["Si", 0.2432, 0.2376, 0.4073], ["Si", 0.9686, 0.4752, 0.4033], ["Si", 0.2496, 0.7584, 0.4143], ["Si", 0.4489, 0.976, 0.4191], ["Si", 0.7655, 0.275, 0.4165], ["Si", 0.5295, 0.5219, 0.418], ["Si", 0.7479, 0.7144, 0.4144], ["Si", 0.1223, 0.3702, 0.3689], ["Si", 0.3824, 0.1209, 0.3694], ["Si", 0.1339, 0.8666, 0.3663], ["Si", 0.3773, 0.6234, 0.3771], ["Si", 0.6219, 0.3743, 0.3745], ["Si", 0.859, 0.1081, 0.385], ["Si", 0.6211, 0.8719, 0.3829], ["Si", 0.8642, 0.6186, 0.3641], ["Si", 0.9901, 0.2351, 0.3339], ["Si", 0.2529, 0.0022, 0.3281], ["Si", 0.9967, 0.7486, 0.3288], ["Si", 0.2531, 0.5016, 0.332], ["Si", 0.5028, 0.2508, 0.3305], ["Si", 0.7439, 0.994, 0.3359], ["Si", 0.5015, 0.7506, 0.3345], ["Si", 0.7396, 0.4904, 0.3278], ["Si", 0.125, 0.125, 0.2895], ["Si", 0.375, 0.375, 0.2895], ["Si", 0.125, 0.625, 0.2895], ["Si", 0.375, 0.875, 0.2895], ["Si", 0.625, 0.125, 0.2895], ["Si", 0.875, 0.375, 0.2895], ["Si", 0.625, 0.625, 0.2895], ["Si", 0.875, 0.875, 0.2895], ["Si", 0.0, 0.0, 0.2481], ["Si", 0.25, 0.25, 0.2481], ["Si", 0.0, 0.5, 0.2481], ["Si", 0.25, 0.75, 0.2481], ["Si", 0.5, 0.0, 0.2481], ["Si", 0.75, 0.25, 0.2481], ["Si", 0.5, 0.5, 0.2481], ["Si", 0.75, 0.75, 0.2481], ["Si", 0.125, 0.375, 0.2068], ["Si", 0.375, 0.125, 0.2068], ["Si", 0.125, 0.875, 0.2068], ["Si", 0.375, 0.625, 0.2068], ["Si", 0.625, 0.375, 0.2068], ["Si", 0.875, 0.125, 0.2068], ["Si", 0.625, 0.875, 0.2068], ["Si", 0.875, 0.625, 0.2068], ["Si", 0.0, 0.25, 0.1654], ["Si", 0.25, 0.0, 0.1654], ["Si", 0.0, 0.75, 0.1654], ["Si", 0.25, 0.5, 0.1654], ["Si", 0.5, 0.25, 0.1654], ["Si", 0.75, 0.0, 0.1654], ["Si", 0.5, 0.75, 0.1654], ["Si", 0.75, 0.5, 0.1654], ["Si", 0.125, 0.125, 0.1241], ["Si", 0.375, 0.375, 0.1241], ["Si", 0.125, 0.625, 0.1241], ["Si", 0.375, 0.875, 0.1241], ["Si", 0.625, 0.125, 0.1241], ["Si", 0.875, 0.375, 0.1241], ["Si", 0.625, 0.625, 0.1241], ["Si", 0.875, 0.875, 0.1241], ["Si", 0.0036, 0.0022, 0.0818], ["Si", 0.2448, 0.2487, 0.0852], ["Si", 0.991, 0.5116, 0.0813], ["Si", 0.2489, 0.7493, 0.082], ["Si", 0.5043, 0.9973, 0.0814], ["Si", 0.757, 0.2439, 0.0832], ["Si", 0.503, 0.5041, 0.083], ["Si", 0.7422, 0.759, 0.0783], ["Si", 0.1297, 0.3853, 0.0463], ["Si", 0.3637, 0.1171, 0.046], ["Si", 0.1271, 0.878, 0.04], ["Si", 0.386, 0.6373, 0.0406], ["Si", 0.6297, 0.3699, 0.0455], ["Si", 0.8914, 0.1342, 0.038], ["Si", 0.6311, 0.8972, 0.0307], ["Si", 0.8674, 0.6396, 0.0345], ["Si", 0.9991, 0.2901, 0.0002], ["Si", 0.2686, 0.9835, 0.998], ["Si", 0.98, 0.7953, 0.9953], ["Si", 0.2829, 0.478, 0.008], ["Si", 0.4772, 0.2582, 0.0112], ["Si", 0.7922, 0.023, 0.9867], ["Si", 0.4788, 0.7816, 0.9937], ["Si", 0.7624, 0.471, 0.0001], ["Ge", 0.7157, 0.2906, 0.931], ["Al", 0.2856, 0.4322, 0.806], ["O", 0.0951, 0.4007, 0.5622], ["N", 0.9726, 0.3771, 0.7374], ["N", 0.8396, 0.3455, 0.8951], ["O", 0.7262, 0.783, 0.8303], ["O", 0.9045, 0.5872, 0.5784], ["Ge", 0.042, 0.3749, 0.7884], ["Al", 0.7349, 0.302, 0.5772], ["N", 0.0044, 0.6072, 0.5091], ["Ge", 0.9587, 0.9893, 0.4873], ["Ge", 0.4389, 0.1404, 0.7379], ["O", 0.5869, 0.8603, 0.6701], ["O", 0.4052, 0.8581, 0.8323], ["Al", 0.2775, 0.0011, 0.4714], ["O", 0.3045, 0.2102, 0.7147], ["Ge", 0.8665, 0.8603, 0.8262], ["Al", 0.9646, 0.471, 0.5434], ["N", 0.074, 0.5255, 0.8968], ["O", 0.776, 0.9879, 0.6661], ["O", 0.7419, 0.7175, 0.5313], ["O", 0.5058, 0.6806, 0.5541], ["Al", 0.4806, 0.1253, 0.9282], ["N", 0.2983, 0.7526, 0.7532], ["Ge", 0.112, 0.1144, 0.6182], ["O", 0.4319, 0.4762, 0.9255], ["Al", 0.1769, 0.655, 0.5028], ["Al", 0.9, 0.7192, 0.537], ["O", 0.1677, 0.7051, 0.656], ["Ge", 0.8262, 0.1254, 0.6424], ["N", 0.8699, 0.5671, 0.8401], ["O", 0.0049, 0.1259, 0.7441], ["O", 0.1219, 0.4995, 0.8114], ["Ge", 0.551, 0.1942, 0.6533], ["Al", 0.6588, 0.966, 0.7045], ["N", 0.9488, 0.8855, 0.532], ["Ge", 0.9954, 0.6292, 0.4519], ["N", 0.365, 0.8141, 0.6115], ["O", 0.6966, 0.1755, 0.5444], ["O", 0.574, 0.2519, 0.9022], ["O", 0.8459, 0.355, 0.5387], ["Al", 0.4432, 0.0083, 0.8427], ["O", 0.8595, 0.735, 0.449], ["O", 0.463, 0.9914, 0.8976], ["O", 0.2848, 0.7096, 0.9125], ["O", 0.2154, 0.9393, 0.8906], ["Al", 0.0467, 0.9652, 0.7621], ["O", 0.6954, 0.6889, 0.6183], ["Ge", 0.4146, 0.3423, 0.8972], ["O", 0.7222, 0.2403, 0.4619], ["O", 0.3384, 0.1201, 0.8286], ["N", 0.6834, 0.1865, 0.6187], ["O", 0.539, 0.6961, 0.9563], ["O", 0.206, 0.521, 0.9684], ["N", 0.9232, 0.0197, 0.4261], ["Ge", 0.1232, 0.8745, 0.8535], ["Al", 0.1566, 0.1384, 0.714], ["O", 0.7997, 0.7632, 0.6941], ["N", 0.6789, 0.4505, 0.9546], ["O", 0.9387, 0.8345, 0.7769], ["Ge", 0.3564, 0.692, 0.5748], ["Ge", 0.9911, 0.3928, 0.9156], ["N", 0.6002, 0.5853, 0.8747], ["O", 0.9208, 0.3163, 0.8169], ["N", 0.3007, 0.5467, 0.5982], ["Al", 0.7584, 0.8268, 0.6461], ["N", 0.3336, 0.8757, 0.4353], ["N", 0.3155, 0.9339, 0.6764], ["N", 0.3396, 0.2174, 0.9208], ["O", 0.8753, 0.377, 0.425], ["O", 0.1851, 0.0595, 0.9639], ["O", 0.5663, 0.1062, 0.7], ["O", 0.998, 0.6263, 0.7284], ["Ge", 0.605, 0.2692, 0.7919], ["O", 0.5847, 0.1123, 0.814], ["O", 0.1671, 0.1161, 0.4253], ["Ge", 0.9936, 0.4964, 0.6962], ["Al", 0.0407, 0.6109, 0.8477], ["Ge", 0.966, 0.9409, 0.5844], ["O", 0.2354, 0.1879, 0.5937], ["Ge", 0.5162, 0.5056, 0.8339], ["N", 0.6566, 0.4016, 0.8188], ["O", 0.7815, 0.7131, 0.9131], ["N", 0.9721, 0.8058, 0.8665], ["O", 0.117, 0.1877, 0.8782], ["Al", 0.3308, 0.7379, 0.8093], ["O", 0.8649, 0.5123, 0.6634], ["O", 0.9355, 0.1349, 0.5058], ["O", 0.8775, 0.8312, 0.6095], ["O", 0.7544, 0.2009, 0.7666], ["O", 0.833, 0.2284, 0.6839], ["O", 0.6367, 0.9104, 0.5848], ["O", 0.5331, 0.1704, 0.9754], ["Ge", 0.3095, 0.8967, 0.73], ["Ge", 0.3228, 0.1578, 0.5477], ["N", 0.4048, 0.5825, 0.7993], ["O", 0.1005, 0.1696, 0.6671], ["O", 0.1694, 0.2727, 0.7993], ["Ge", 0.5701, 0.5588, 0.9298], ["O", 0.1742, 0.7251, 0.8335], ["O", 0.1267, 0.4633, 0.6699], ["O", 0.2648, 0.5154, 0.5087], ["Al", 0.7218, 0.0509, 0.7913], ["O", 0.4348, 0.987, 0.752], ["Al", 0.2441, 0.5625, 0.6523], ["O", 0.3798, 0.3669, 0.9968], ["O", 0.1062, 0.9433, 0.4652], ["N", 0.0993, 0.9937, 0.8159], ["Ge", 0.2171, 0.8463, 0.6388], ["O", 0.7626, 0.1402, 0.9509], ["O", 0.0299, 0.8919, 0.712], ["O", 0.2794, 0.316, 0.4481], ["N", 0.0402, 0.7332, 0.9514], ["O", 0.4279, 0.0661, 0.4589], ["N", 0.8837, 0.9037, 0.9682], ["N", 0.061, 0.2814, 0.9504], ["N", 0.3995, 0.3873, 0.8454], ["O", 0.8843, 0.3848, 0.9852], ["N", 0.1185, 0.9476, 0.6101], ["O", 0.3635, 0.5348, 0.6917], ["Al", 0.3371, 0.8649, 0.9165], ["Ge", 0.1585, 0.6313, 0.9335], ["Ge", 0.3579, 0.3933, 0.4856], ["Ge", 0.6392, 0.7561, 0.5679], ["O", 0.2491, 0.7428, 0.5392], ["O", 0.7024, 0.4372, 0.6021], ["Ge", 0.7477, 0.6593, 0.8648], ["Ge", 0.9321, 0.772, 0.7226], ["O", 0.7087, 0.9514, 0.7523], ["O", 0.8306, 0.0145, 0.8266], ["O", 0.4867, 0.0645, 0.6256], ["Ge", 0.181, 0.1821, 0.9286], ["Al", 0.9125, 0.8012, 0.922], ["Ge", 0.8858, 0.2339, 0.7336], ["Al", 0.378, 0.3691, 0.7109], ["Ge", 0.2499, 0.4364, 0.5605], ["O", 0.642, 0.6159, 0.431], ["O", 0.231, 0.0723, 0.516], ["Ge", 0.7961, 0.5551, 0.6173], ["O", 0.4623, 0.0856, 0.5496], ["O", 0.1982, 0.0111, 0.7437], ["N", 0.3521, 0.3213, 0.536], ["Ge", 0.4531, 0.912, 0.6441], ["N", 0.4896, 0.2881, 0.7546], ["O", 0.2816, 0.4384, 0.7516], ["O", 0.4666, 0.3196, 0.6664], ["Al", 0.8036, 0.2224, 0.5062], ["Ge", 0.1799, 0.1321, 0.832], ["N", 0.9415, 0.1087, 0.6024], ["Al", 0.3413, 0.5939, 0.7428], ["O", 0.4822, 0.4649, 0.4625], ["Ge", 0.8127, 0.411, 0.8431], ["Al", 0.5981, 0.0715, 0.5755], ["N", 0.1533, 0.6926, 0.4496], ["N", 0.3713, 0.8859, 0.9724]]}, "definitions": "The barrier for holes is the channel's valence edge less the insulator's, and that for electrons is the insulator's conduction edge less the channel's. By our own rule, the glass's valence edge passes over one filled level for every 20 anions, which in oxides usually puts it 0.2 to 0.7 eV under the highest, and with nitrogen can put it further. Its conduction edge passes over up to as many empty levels that are spread over fewer than ten atoms.", "notes_on_the_results": {"why_null": "Most of this design's stacks have no gap, so charge can cross their interfaces and pin the line-up. The mean barriers are left null, as are those of each stack with no gap."}, "run_times": ["r²SCAN and HSE06 on the channel's crystal in our DFT code (8 atoms): 26 s on 16 vCPUs (Intel Xeon).", "melt, quench and vibrations of the glass with PET-MAD, 6 runs (123 atoms): 1,290 to 2,899 s each on 4 vCPUs (AMD EPYC, Intel Xeon).", "r²SCAN relaxation of the glass in our DFT code, 6 runs (123 atoms): 88 to 394 s each on 16 vCPUs (AMD EPYC, Intel Xeon).", "levels of the glass in our DFT code, once with HSE06 and twice with dielectric-dependent PBE0, 6 runs (123 atoms): 463 to 954 s each on 16 vCPUs (AMD EPYC, Intel Xeon).", "melt and quench of the insulator on the channel with PET-MAD, 10 runs (243 atoms): 631 to 1,514 s each on 16 vCPUs (AMD EPYC, Intel Xeon).", "r²SCAN relaxation of the stack in our DFT code, 10 runs (243 atoms): 106 to 282 s each on 16 vCPUs (AMD EPYC)."]}